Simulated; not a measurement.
{"formula": "Pb2CuUSe5", "space_group": "Cmc2_1", "property": "electric field gradients and quadrupole couplings", "method": {"name": "r²SCAN+rVV10", "program": "dft", "known_error": "In our tests on 74 crystals, none a known magnet or with a U, 83 quadrupole couplings lay typically 10% from the measured ones, but small ones can be far off, and in four salts with nearly degenerate d orbitals Fe's Mössbauer splittings were mostly 1.6 to 3 times too large."}, "notes": ["The gradients are for atoms at rest. Vzz is the tensor's principal value of largest size. A coupling is the size of eQVzz/h, for the isotope's tabulated quadrupole moment Q (Stone, IAEA, INDC(NDS)-0833, 2021). A site's number counts its element's sites in the structure's order.", "Spin–orbit coupling is left out, which can move the gradients at and beside Pb and U. In our tests it moved some heavy elements' by next to nothing, and Bi's in Bi₂Se₃ by over half.", "We haven't compared a gradient at Pb1 and Pb2 with measurement, so the known error doesn't cover it.", "The gradients are those of the magnetic state, whose order, uneven filling of the orbitals or slight distortion can give a site a gradient or an asymmetry that the structure's symmetry forbids. Where it makes a site's atoms differ, the largest is given. An NQR line leaves out the hyperfine field of that order, which would split it.", "The remaining notes are on the crystal's structure and ground state.", "A partly filled 5f shell has several states in r²SCAN, and a calculation can end in one that is up to 0.1 eV per atom above the lowest, with another gap and another ranking of the magnetic orders.", "The ground state's moments on uranium are the spins alone, without the orbital moments that spin–orbit coupling brings. The real moments on uranium, and their order, may be quite different, or they may vanish.", "r²SCAN puts the filled 5f levels of uranium too high and the empty ones too low, so the real gap may be much wider than r²SCAN's.", "r²SCAN+rVV10 can choose the wrong magnetic order, or give one to a crystal that really has none."], "caution": "Some of these results are doubtful; see the notes after them.", "values": {"sites": {"Pb1": {"Vzz_1e21_V_per_m2": 30.4, "asymmetry": 0.08}, "Pb2": {"Vzz_1e21_V_per_m2": 16.9, "asymmetry": 0.02}, "Cu": {"Vzz_1e21_V_per_m2": 3.39, "asymmetry": 0.97, "Vzz_axis": "towards a neighbouring Se", "isotope": "63Cu", "quadrupole_coupling_size_MHz": 18.0, "highest_NQR_line_MHz": 10.3}, "U": {"Vzz_1e21_V_per_m2": null}, "Se1": {"Vzz_1e21_V_per_m2": -6.02, "asymmetry": 0.02}, "Se2": {"Vzz_1e21_V_per_m2": 5.42, "asymmetry": 0.33}, "Se3": {"Vzz_1e21_V_per_m2": 7.79, "asymmetry": 0.07}, "Se4": {"Vzz_1e21_V_per_m2": -9.61, "asymmetry": 0.27}, "Se5": {"Vzz_1e21_V_per_m2": -7.4, "asymmetry": 0.29}}}, "structure": {"cell": {"a": 4.122, "b": 17.957, "c": 12.727}, "sites": [["Pb", "4a", 0, 0.1028, 0], ["Pb", "4a", 0, 0.1024, 0.3589], ["Cu", "4a", 0, 0.4262, 0.1501], ["U", "4a", 0, 0.2067, 0.7247], ["Se", "4a", 0, 0.0561, 0.75], ["Se", "4a", 0, 0.2783, 0.3712], ["Se", "4a", 0, 0.3011, 0.081], ["Se", "4a", 0, 0.3599, 0.6992], ["Se", "4a", 0, 0.4923, 0.9859]], "relaxed_in": "r²SCAN+rVV10", "starting_structure": "a calculated one from the Alexandria database"}, "ground_state": {"method": "r²SCAN+rVV10", "program": "dft", "energy_above_hull_meV_per_atom": 22, "magnetic_order": "antiferromagnetic"}, "notes_on_the_results": {"notes": ["In 10²¹ V/m², Vzz comes out as +18.8 (asymmetry 0.02) at U. That isn't given as a value, since the f shell may be partly filled, and this calculation can't be relied on for which of its orbitals are filled.", "By Löwdin's projections, Cu's d orbitals hold 9.74 electrons, and dxy + dx²−y² − (dxz + dyz)/2 − dz² is +0.04, with z along the axis of Vzz. These counts move charge from anions to cations, so they compare only between sites with like neighbours, and to about 0.03 electron. A positive imbalance makes Vzz more positive, but uneven p orbitals, which aren't counted, often outweigh it.", "Where the asymmetry is near 1, Vzz's sign and axis say little.", "The remaining notes are on the crystal's structure and ground state.", "The ground state's band edges weren't searched for again with spin–orbit coupling, so its gap with that may be too wide."]}, "run_times": {"this_property": ["r²SCAN+rVV10 single point with electric field gradients (36 atoms, 96 k-points, spin-polarised): 19 min on 16 vCPUs (Intel Xeon).", "r²SCAN+rVV10 single point (36 atoms, 96 k-points, spin-polarised): 26 min on 16 vCPUs (Intel Xeon).", "Together these used 12 vCPU-hours."]}}